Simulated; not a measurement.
{"formula": "Co2Ni", "space_group": "I4_1/amd", "property": "optical response and colour of a metal", "method": {"name": "r²SCAN", "program": "dft", "known_error": "In our tests on 21 metals, its reflectance near 633 nm missed the measured one by 4 percentage points in the median, but by 19 to 28 in copper, TiN and AuAl₂, and in an earlier test by 38 in VN."}, "notes": ["The spectrum is that of independent particles, without local fields or spin–orbit coupling. The free electrons' damping isn't calculated, but taken as 0.1 eV. The transitions between bands are smeared by 0.1 eV, and their lifetimes, which would smooth peaks and dips, are left out.", "A reflectance is a flat surface's at normal incidence, and the colour is that of its mirror reflection in daylight. They and ε are means over polarisations. The film is free-standing and has that mean ε, and the sunlight is AM1.5G. The sphere is far smaller than the wavelength, and a value for a range is a mean over photon energy. The dip is the lowest clear local minimum from 390 to 750 nm, and its place is only rough.", "These are the figures of the magnetic order that is given, and can change much with that order. The plasma energy and colour can be far off if the moments are false.", "The lowest plasmon is taken as the first energy at which ε₁ rises through zero with an ε₂ under 2, or under 5 if that zero is sharp. The strongest peak of energy loss can lie far higher. Over 8 eV ε₁ often grazes zero, so the plasmon can be many eV wide, and another zero could have counted. Its energy hasn't been tested against measurement.", "The remaining notes are on the crystal's structure and ground state.", "r²SCAN puts the magnetic metals Cr, Fe and Co too low in energy beside many of their compounds, so one that has been made can seem unstable, most of all where that element is among its competing phases.", "r²SCAN can give a metal moments that are too large, or that the real one lacks, and can choose the wrong order."], "values": {"unscreened_plasma_energy_of_free_electrons_eV": 6.54, "least_unscreened_plasma_energy_over_polarisations_eV": 6.3, "polarisation_of_plasmon_and_onset": "none, as they are those of the mean ε", "lowest_plasmon_eV": 11.85, "interband_onset_eV": null, "reflectance_percent": {"450 nm": 61, "550 nm": 60, "633 nm": 64, "650 nm": 65}, "permittivity_at_633_nm": {"ε1": -9.3, "ε2": 19}, "dip_in_reflectance": {"wavelength_nm": 520, "reflectance_percent": 59}, "interband_ε2": {"0.5 eV": 83, "0.75 eV": 51, "1 eV": 34, "1.25 eV": 27, "1.5 eV": 24, "2 eV": 19, "3 eV": 18, "5 eV": 4.0}, "plasmonic_quality_−ε1/ε2_at_633_nm": 0.48, "colour_CIELAB": {"L*": 82, "a*": 3, "b*": -1, "C*": 3}, "sunlight_absorbed_by_an_opaque_piece_percent": 29, "daylight_through_a_10_nm_film_percent": 21, "width_of_hyperbolic_range_eV": 0.0, "absorption_of_a_small_sphere_in_water_um2_per_um3": {"400 to 700 nm": 13, "700 to 1350 nm": 3.6}, "mean_interband_ε2_from_800_to_2500_nm": 40}, "structure": {"origin_choice": 2, "cell": {"a": 3.526, "c": 20.575}, "sites": [["Co", "8e", 0, 0.25, 0.1245], ["Co", "8e", 0, 0.25, 0.2922], ["Ni", "8e", 0, 0.25, 0.791]], "relaxed_in": "r²SCAN", "starting_structure": "a calculated one from the Alexandria database"}, "ground_state": {"method": "r²SCAN", "program": "dft", "energy_above_hull_meV_per_atom": 17, "magnetic_order": "ferromagnetic"}, "notes_on_the_results": {"notes": ["The free electrons' plasma energy is 6.54 eV (6.7 across c and 6.3 along c). The mean ε₁ first rises through zero at 6.36 eV, but with an ε₂ of 4.1 that is too damped to count as a plasmon. With such a loss a zero counts only if its width is under a fifth of its energy, and this one's width is 2.49 eV. The lowest zero that is sharp, or has little loss, is the plasmon at 11.85 eV.", "Up to 8 eV, the mean ε₂ of the transitions between bands has a local peak of 6.5 at 7.0 eV. It is already over 1 at 0.3 eV, the lowest energy that is looked at, so no onset is given. A clear window, in which it stays under 1 just above the plasmon, is looked for only where the plasmon lies under 5 eV.", "The absorption of a small sphere of it in water has no strong, clear peak between 0.5 and 5 eV, but rises to 132 μm² per μm³ by 5 eV. The sphere's plasmon needs ε₁ near −3.5 and a small ε₂.", "From 6.63 eV to 6.70 eV, ε₁ is negative for one polarisation and positive for another. But to count as hyperbolic it has to be larger in size than ε₂ in both, and no such range is 0.05 eV wide. Within that stretch it comes nearest at 6.67 eV, where ε is 0.06 + 5.3i across c and −0.06 + 5.5i along c."]}, "run_times": {"this_property": ["r²SCAN single point with independent-particle optics (12 atoms, 675 k-points, 218 bands, k·p interpolation between the k-points, spin-polarised): 4.2 min on 16 vCPUs (Intel Xeon)."]}}